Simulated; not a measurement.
{"formula": "YMnO3", "space_group": "P6_3cm", "property": "relaxed structure and ground state", "method": {"name": "RPBE", "program": "dft", "in_general": "The crystal is relaxed with density functional theory in a plane-wave PAW code, using RPBE, a GGA functional, with spin. DFT starts from a learned potential's guess (PET-MAD or PET-OMat) where that lies near the starting structure, and from the starting structure too where the guess goes far. A few collinear magnetic orders are tried wherever a moment survives, and the relaxation keeps the starting symmetry unless such an order lowers it. All this is at 0 K, for perfectly ordered crystals, without zero-point energy, spin–orbit coupling, a Hubbard U or long-range dispersion forces."}, "values": {"volume_Å3_per_atom": 12.92, "density_g_per_cm3": 4.93, "formation_energy_eV_per_atom": -2.535, "band_gap_eV": 0.6, "least_direct_gap_eV": 0.6, "magnetic_order": "ferrimagnetic", "net_spin_moment_μB_per_formula_unit": 1.33, "largest_atomic_spin_moment_μB": 3.11}, "structure": {"cell": {"a": 6.218, "c": 11.576}, "sites": [["Y", "2a", 0, 0, 0], ["Y", "4b", "1/3", "2/3", 0.0455], ["Mn", "6c", 0.3341, 0, 0.2762], ["O", "2a", 0, 0, 0.2992], ["O", "4b", "1/3", "2/3", 0.2571], ["O", "6c", 0.3076, 0, 0.1129], ["O", "6c", 0.3588, 0, 0.439]], "relaxed_in": "RPBE", "starting_structure": "a measured one from the Crystallography Open Database", "before_relaxation": {"space_group": "P6_3cm", "cell": {"a": 6.139, "c": 11.407}, "sites": [["Y", "2a", 0, 0, 0], ["Y", "4b", "1/3", "2/3", 0.0408], ["Mn", "6c", 0.3352, 0, 0.2743], ["O", "2a", 0, 0, 0.2961], ["O", "4b", "1/3", "2/3", 0.2557], ["O", "6c", 0.3083, 0, 0.1116], ["O", "6c", 0.3587, 0, 0.4371]]}}, "measured": ["Measured at 293 K: a = 6.139 Å and c = 11.407 Å (Acta Crystallographica C, 2001; COD 2011820). The relaxed volume is 4.1% larger. In the measured cell, the relaxed fractional coordinates put every atom within 0.03 Å of its measured place."], "notes_on_the_results": {"notes": ["Relaxed YMnO₃: space group P6_3cm, 30 atoms in the primitive cell, 12.92 Å³ per atom, 4.93 g/cm³", "Neighbours: Y1 and Y2 have 7 O at 2.29 to 2.45 Å. Mn has 5 O at 1.89 to 2.09 Å [MnO₅ trigonal bipyramid]. O1 and O2 have 3 Mn at 2.08 to 2.09 Å and 1 Y at 2.32 to 2.45 Å. O3 and O4 have 1 Mn at 1.89 to 1.90 Å and 3 Y at 2.29 to 2.35 Å. The shortest Y–Mn distance is 3.32 Å, Mn–Mn 3.59 Å and Y–Y 3.59 Å.", "Formation energy: −2.535 eV per atom, from hcp Y (space group P6_3/mmc), α-Mn (space group I-43m, taken as ferrimagnetic, unlike the real metal) and O₂ molecules.", "Magnetism: undecided, since the lowest states are too close to rank with confidence. One has opposed spins and no net moment, and the results here are for another, which is ferrimagnetic, with a net moment of 1.33 μB per formula unit (μ₀M = 0.241 T). Spins are opposed in 2/3 of the Mn–Mn pairs at 3.59 Å. The moments within atomic spheres, whose radii are about 0.4 of each atom's shortest bond and so grow with it, are Mn 3.11 and −3.03 μB.", "No state is clearly lower than this one, of those found from 13 collinear starts. On the structure relaxed from parallel spins, rougher runs with fewer k-points give the states these energies in meV per Mn, by the share of Mn–Mn pairs that are opposed: this order (2/3 at 3.61 Å and 4/9 at 6.14 Å), −34; 2/3 at 3.61 Å and 5/9 at 6.14 Å, −34; 2/3 at 3.61 Å and 2/3 at 6.14 Å, −32; 4/9 at 3.61 Å and 2/9 at 6.14 Å, −18.2; parallel, 0. With each relaxed and with the full k-points, this state lies 37 meV per Mn below parallel spins. The list leaves out further states, from −17.9 up. In the list, the state at 0 is a metal.", "Band gap (RPBE): 0.60 eV, direct, at Γ. Both edges belong to the majority spin. The valence bands are as high at a point near k = (0.2, 0, 0), to within 0.01 eV. Here k is in the reciprocal axes of the conventional cell."], "on_the_method": {"caveats": ["Its ground state is ferrimagnetic by opposed spins, unequal in size or number, on sites that are all alike in the starting structure."]}}, "run_times": {"this_calculation": ["RPBE single point, 5 runs (30 atoms, spin-polarised): from 28 s (32 k-points) to 48 s (100 k-points, light settings) on 4 vCPUs (AMD EPYC), summing to 3.3 min.", "RPBE single point, 16 runs (spin-polarised): from 14 s (30 atoms, 75 k-points, light settings) to 2.6 min (60 atoms, 72 k-points) on 16 vCPUs, summing to 14 min.", "RPBE relaxation, 4 runs (spin-polarised): from 49 s (30 atoms, 75 k-points, 5 steps) to 64 s (30 atoms, 144 k-points, 7 steps) on 16 vCPUs, summing to 3.9 min.", "RPBE single point with band energies, 2 runs (30 atoms, 144 k-points, spin-polarised): 61 s (bands at 14 k-points) and 2.1 min (bands at 108 k-points) on 16 vCPUs.", "Together these used 5.9 vCPU-hours."]}}